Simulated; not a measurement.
{"material": "anatase TiO₂ with 2 Dy for Ti and 1 O vacancy in 12 formula units, in the lowest arrangement found, stress-free", "wanted": "its permittivity, soft modes and gap, as a capacitor's dielectric", "series": ["anatase TiO₂ with 2 M for Ti and 1 O vacancy in 12 formula units, in the lowest arrangement found, stress-free: M changes", "anatase TiO₂ with n times 2 Dy for Ti and 1 O vacancy, in the lowest arrangement found, stress-free: the share changes"], "method": "Plane-wave PAW DFT in VASP 6.6.1 (a patched build, r10 and r13), at 0 K and without spin, in a neutral periodic cell, Ti₁₀Dy₂O₂₃. It has a cutoff of 600 eV, mostly the GW potentials, a correction for Pulay stress, and 16 k-points, moved a quarter of a step off Γ. The 4f shell of Dy is held in the core. The learned potential PET-MAD relaxed all 76 distinct arrangements of the added and missing atoms. It then searched for distortions from 222 shaken starts, and PBEsol relaxed its lowest 4 minima and went on from the lowest. The arrangements had two searches, of which the second and longer favoured symmetric ones, and replaced the first only if PBEsol put it 3 meV per formula unit lower. Each functional relaxed the atoms and the lattice itself, and went on downhill wherever a vibration at Γ was unstable, alone or with a strain, whose stiffness was taken from the learned potential. So only distortions with this cell's period were tried. PBEsol had put another form of the anatase cell, with 2.4% less volume, within 11 meV per formula unit of its own, so r²SCAN+rVV10 and the LDA then relaxed it too. Since the functionals then had different forms of the anatase cell, r²SCAN+rVV10, PBEsol and the LDA each relaxed another functional's form too. That gave no minimum of this phase over 0.5 meV per formula unit below the one that each functional already had, which may be such a form itself. Each functional's values are for the lowest minimum of this phase that it reached, to within 0.5 meV per formula unit, and any force constants that it takes from PBEsol are for PBEsol's own relaxation of that form or of its start. Force constants are by central differences: along all 102 directions in PBEsol, and along the soft and polar ones (19 in r²SCAN+rVV10 and 25 in the LDA) in the others, with PBEsol's between the rest. Optical permittivities and Born charges are by perturbation theory, which VASP doesn't have for meta-GGAs. So each permittivity that is labelled r²SCAN+rVV10 has that functional's structure and forces, but PBEsol's optical part and Born charges on that structure. For fields of 1 MV/cm, the atoms are relaxed at fixed strain under the field's forces on their zero-field Born charges, with the symmetry that the field leaves. Gaps are on a finer mesh through Γ. A hybrid's is for the r²SCAN+rVV10 structure, as PBEsol's gap there plus the hybrid's change from it on a coarse mesh. The dielectric-dependent hybrid is PBE0 with its share of exact exchange set to 1 over PBEsol's mean optical permittivity there.", "definitions": "Permittivities are relative and at fixed strain, for one domain with classical ions at 0 K, and have no part from moving walls, hopping defects or carriers. a, b and c are the conventional axes of the ideal anatase structure, as this cell deforms them. Where it shears them, values along a, b and c are along the three perpendicular directions that lie nearest to them. A mean is a third of the trace. A numerical range is for every force constant being 0.1 eV/Å² stiffer or softer, and a permittivity is given as over a value where a direction that carries a dipole is too flat to resolve. The permittivity between two fields is the change in electric displacement over the change in field, each applied to the relaxed cell. An axis's soft mode is the lowest transverse vibration that gives at least a tenth of the ions' permittivity along it, or else the one that gives most. Where several give about a tenth, a slight change in the forces can change which that is. A negative frequency is an imaginary one. A polar distortion is one that allows a polarisation which the ions on their ideal sites wouldn't, and may be only a dopant's off-centring. Shifts are from the nearest ideal sites, less the anions' mean shift. Their polarisation has no part from the electrons, and includes that of the atoms that move around a dopant or vacancy, which isn't ferroelectricity. Space groups hold within 0.012 Å, and coordinations are Hoppe's effective ones. A cell's framework is the bonds of the cations on Ti's sites, up to 1.3 times each one's mean length. The cell counts as its phase while it keeps most of the ideal framework's bonds, gains few others, and keeps roughly its shape, so it may be tilted, distorted, or rebuilt around a dopant.", "known_errors": ["Against measurements, where the first method is judged by marks that were set beforehand. In these checks alone, a cell with any polar distortion counts as having a 1/ε of 0, since none of the measured crystals is ferroelectric.", "1/ε of rutile, anatase, SnO₂ and GeO₂ at room temperature, in r²SCAN+rVV10, PBEsol and the LDA: 7 values are off by a mean 27%, 31% and 21%, or with signs −23%, −31% and −19% (mark 20%). That misses.", "1/ε of rutile, titanates and BaZrO₃ under 50 K, in r²SCAN+rVV10, PBEsol and the LDA: 6 values are off by a mean 32%, 49% and 31%, or with signs −27%, −49% and −2.7% (mark 20%). That misses.", "1/ε between undoped oxides or their axes, in r²SCAN+rVV10, PBEsol and the LDA: 20 changes are off by 23%, 24% and 26% of their mean size (mark 50%); the sign is right in 20, 20 and 20 of 20 (mark 80%). That passes. Scored again afterwards, with each polar cell's own permittivity: 20 changes are off by 24%, 26% and 26% of their mean size; the sign is right in 20, 19 and 20 of 20.", "1/ε with doping or alloying, in rutile, perovskites and MgO, where Al in rutile has only a sign, in r²SCAN+rVV10, PBEsol and the LDA: 7 changes are off by 132%, 122% and 136% of their mean size (mark 50%); the sign is right in 8, 5 and 7 of 10 (mark 80%). That misses. Scored again afterwards, with each polar cell's own permittivity: 7 changes are off by 62%, 72% and 63% of their mean size; the sign is right in 8, 6 and 7 of 10.", "SrTiO₃'s permittivity between ±1 MV/cm at room temperature, from a fit that is probably extrapolated, and which of two directions in rutile a field lowers more, in r²SCAN+rVV10, PBEsol and the LDA: 1 value is off by 39%, 54% and 17%, or with signs 39%, 54% and 17% (mark 30%); the sign is right in 1, 1 and 1 of 1 (mark 100%). That misses.", "Undoped oxides' soft modes at room temperature, in r²SCAN+rVV10, PBEsol and the LDA: 11 values are off by a mean 17%, 27% and 15%, or with signs −14%, −27% and −9% (mark 15%). That misses.", "Undoped oxides' lattice constants at room temperature, in r²SCAN+rVV10, PBEsol and the LDA: 12 values are off by a mean 0.2%, 0.3% and 1.2%, or with signs −0.2%, −0.3% and −1.2% (mark 0.5%). That passes.", "Undoped oxides' optical permittivity, which for the first method is PBEsol's on its structure, in r²SCAN+rVV10, PBEsol and the LDA: 7 values are off by a mean 15%, 16% and 15%, or with signs 15%, 16% and 15% (mark 10%). That misses.", "Undoped oxides' gaps, mostly optical ones, in HSE06, the dielectric-dependent hybrid, r²SCAN+rVV10, PBEsol and the LDA: 18 values are off by a mean 8%, 6%, 29%, 42% and 40%, or with signs −2.6%, 3.0%, −29%, −42% and −40% (mark 10%); 11 changes are off by 38%, 20%, 38%, 48% and 43% of their mean size (mark 50%); the sign is right in 10, 11, 10, 9 and 10 of 11 (mark 80%). That passes.", "A ferroelectric cell's permittivity is that of one frozen domain. So a dopant or strain that makes it more polar can lower it here, and yet raise it at room temperature, by bringing the Curie point nearer. No such permittivity has a check against measurements.", "A finer k-mesh moved a soft mode's force constant by up to 0.1 eV/Å² in rutile, anatase and SrTiO₃, which is about 3% of a permittivity of 100, and 30% of one of 1,000. Equivalent axes can differ by as much. Four cases were repeated whole on finer meshes, which moved their gaps by under 1%.", "In the first 63 repeats in Quantum ESPRESSO, with other potentials, PBEsol's 1/ε differed by a median 3%. Soft crystals differed more: KTaO₃'s permittivity was about 330 here and 2,500 there, and BaO's 109 and 75.", "A doped cell is one arrangement, and not an average over them. So the arrangement, and the cell's shape, can decide the sign of a change, and of a trend with the share.", "The learned potential slightly favours polar forms. Of the first 135 cells that were searched again from another seed, two ended lower, by 1 and 4 meV per formula unit. "], "doubts": ["Some of these results are doubtful; see the notes after them."], "static_permittivity_along_a_b_c": {"r²SCAN+rVV10": [31.5, 26.1, 32.3], "PBEsol": [33.2, 26.6, 31.0]}, "mean_static_permittivity": {"r²SCAN+rVV10": 30.0, "PBEsol": 30.3}, "principal_static_permittivities": {"r²SCAN+rVV10": [24.6, 27.4, 37.9], "PBEsol": [24.8, 27.3, 38.6]}, "optical_permittivity_along_a_b_c": {"PBEsol on the r²SCAN+rVV10 structure": [5.74, 6.0, 6.01], "PBEsol": [5.74, 5.98, 6.02]}, "along each form's most polarisable axis (a in r²SCAN+rVV10 and PBEsol, by PBEsol's values; a in the LDA)": {"static_permittivity's_numerical_range": {"r²SCAN+rVV10": [30.9, 32.2], "PBEsol": [32.5, 34.0]}, "permittivity_between_fields_of_±1_MV_per_cm": {"r²SCAN+rVV10": 31.2, "PBEsol": 33.1}, "energy_stored_in_each_field_J_per_cm3": {"r²SCAN+rVV10": [1.34, 1.31], "PBEsol": [1.45, 1.39]}}, "soft_mode_along_a_b_c_per_cm": {"r²SCAN+rVV10": [128, 192, 304], "PBEsol": [125, 187, 297]}, "its_share_of_the_ions'_permittivity": {"r²SCAN+rVV10": [0.1, 0.05, 0.1], "PBEsol": [0.11, 0.06, 0.11]}, "the_cell's_lowest_and_highest_optical_vibration_per_cm": {"PBEsol": [76, 872]}, "gap_eV": {"r²SCAN+rVV10": 3.0, "PBEsol": 2.63, "HSE06": 4.23, "dielectric-dependent hybrid": 4.2}, "dielectric-dependent_hybrid's_share_of_exact_exchange": 0.169, "space_group": {"r²SCAN+rVV10": "P1, whose arrangement is itself polar", "PBEsol": "P1, whose arrangement is itself polar", "LDA": "P1, whose arrangement is itself polar"}, "a_b_c_A": {"r²SCAN+rVV10": [3.62, 3.591, 10.755], "PBEsol": [3.62, 3.598, 10.707]}, "angles_deg": {"r²SCAN+rVV10": [90.0, 102.9, 85.8], "PBEsol": [89.8, 102.7, 85.7]}, "volume_per_formula_unit_A3": {"r²SCAN+rVV10": 33.98, "PBEsol": 33.91}, "what_explains_them_in_r²SCAN+rVV10": {"by_element": {"Ti": {"mean_bond_A": 1.914, "shortest_bond_A": 1.798, "coordination": 5.1, "largest_shift_A": 0.67, "mean_PBEsol_born_charge_along_a_b_c_e": [5.23, 5.61, 5.58]}, "Dy": {"mean_bond_A": 2.295, "shortest_bond_A": 2.159, "coordination": 6.8, "largest_shift_A": 0.85, "mean_PBEsol_born_charge_along_a_b_c_e": [3.95, 4.14, 4.18]}, "O": {"largest_shift_A": 1.31, "mean_PBEsol_born_charge_along_a_b_c_e": [-2.62, -2.8, -2.79]}}, "framework's_bonds": {"ideal": 69, "lost": 3, "new": 5}, "cations_on_the_sites_beside_each_anion_vacancy": ["Ti Ti Ti"], "valence_edge": {"over_the_mean_potential_at_the_oxygen_cores_eV": 122.33, "elements'_shares": {"O": 0.93}}, "conduction_edge": {"over_the_mean_potential_at_the_oxygen_cores_eV": 125.32, "elements'_shares": {"Ti": 0.9, "O": 0.09}}}, "changes": {"from": "anatase TiO₂, stress-free", "1000 over the mean static permittivity": {"r²SCAN+rVV10": 12.4, "PBEsol": 13.7, "methods_agree_on_the_sign": "yes"}, "the permittivity between fields of ±1 MV/cm along the most polarisable axis": {"r²SCAN+rVV10": -26.1, "PBEsol": -29.5, "methods_agree_on_the_sign": "yes"}, "the gap, in eV": {"r²SCAN+rVV10": 0.45, "PBEsol": 0.49, "HSE06": 0.54, "dielectric-dependent hybrid": 0.7, "methods_agree_on_the_sign": "yes"}}, "r²SCAN+rVV10_structure": {"cell_A": [[7.182, 0.269, -0.878], [1.442, 5.463, 5.142], [1.041, -5.303, 5.117]], "fractional_positions": {"Ti": "0.0169 0.3549 0.6879; 0.9891 0.6754 0.3399; 0.5067 0.3422 0.6883; 0.3825 0.0942 0.4204; 0.5795 0.9704 0.9820; 0.3080 0.3773 0.0643; 0.3803 0.7262 0.7323; 0.8310 0.0629 0.3754; 0.8031 0.4026 0.0364; 0.8878 0.7708 0.7439", "Dy": "0.1122 0.0142 0.0115; 0.4957 0.6838 0.2826", "O": "0.9550 0.1810 0.5338; 0.0857 0.2959 0.9296; 0.3406 0.5087 0.8432; 0.2739 0.2560 0.6029; 0.4529 0.1712 0.9004; 0.5996 0.1776 0.4992; 0.2711 0.1836 0.2169; 0.3562 0.8750 0.4942; 0.2136 0.5592 0.2235; 0.3843 0.8253 0.0192; 0.4961 0.5481 0.5541; 0.5491 0.4268 0.1138; 0.1358 0.8363 0.7626; 0.6027 0.9629 0.2363; 0.9063 0.5766 0.8797; 0.7425 0.3341 0.7940; 0.8603 0.2075 0.1748; 0.8277 0.8398 0.5036; 0.8063 0.5901 0.2211; 0.8348 0.9530 0.9203; 0.0236 0.5569 0.5589; 0.6058 0.8064 0.7715; 0.0292 0.8946 0.2562"}}, "notes_on_the_results": {"doubts": ["The anatase cell ends in another form in the LDA than in r²SCAN+rVV10 and PBEsol, so their values are for different structures, in which some distances differ by about 1.7 Å or more, even at one volume.", "The anatase cell may be better seen as another phase, since in r²SCAN+rVV10 and PBEsol 1 of its Ti's octahedra has twisted into a trigonal prism.", "The anatase cell may be better seen as another phase, since in the LDA 6 of its Ti's octahedra have twisted into trigonal prisms.", "The anatase cell is partly rebuilt, since in r²SCAN+rVV10 and PBEsol its framework has 5 bonds that the ideal phase lacks.", "The anatase cell is partly rebuilt, since in the LDA its framework has 6 bonds that the ideal phase lacks.", "In PBEsol the cell is polar, so its permittivity may be a frozen ferroelectric's, and far from that at room temperature."]}, "run_times": ["a search with the learned potential PET-MAD (35 atoms): 243 s on 16 vCPUs (Intel Xeon).", "a search with the learned potential PET-MAD (35 atoms): 379 s on 32 vCPUs (AMD EPYC).", "PBEsol relaxation in VASP, 10 runs (35 atoms): 260 to 1,275 s each on 32 vCPUs (AMD EPYC, Intel Xeon).", "PBEsol forces on displaced atoms in VASP, 34 runs (35 atoms): 941 to 2,850 s each on 32 vCPUs (AMD EPYC, Intel Xeon).", "r²SCAN+rVV10 relaxation in VASP, 5 runs (35 atoms): 1,047 to 1,511 s each on 32 vCPUs (AMD EPYC, Intel Xeon).", "PBEsol permittivity and Born charges by perturbation theory in VASP, 3 runs (35 atoms): 1,496 to 2,377 s each on 32 vCPUs (AMD EPYC).", "r²SCAN+rVV10 forces on displaced atoms in VASP, 11 runs (35 atoms): 958 to 1,667 s each on 32 vCPUs (AMD EPYC, Intel Xeon).", "LDA relaxation in VASP, 4 runs (35 atoms): 248 to 687 s each on 32 vCPUs (AMD EPYC, Intel Xeon).", "LDA forces on displaced atoms in VASP, 16 runs (35 atoms): 230 to 1,726 s each on 32 vCPUs (AMD EPYC, Intel Xeon).", "r²SCAN+rVV10 relaxation under constant forces in VASP, 2 runs (35 atoms): 1,469 to 1,560 s each on 32 vCPUs (AMD EPYC).", "r²SCAN+rVV10 levels on a fine mesh in VASP (35 atoms): 784 s on 32 vCPUs (AMD EPYC).", "PBEsol relaxation under constant forces in VASP, 2 runs (35 atoms): 468 to 491 s each on 32 vCPUs (AMD EPYC).", "PBEsol levels on a fine mesh in VASP, 2 runs (35 atoms): 396 to 426 s each on 32 vCPUs (AMD EPYC).", "LDA permittivity and Born charges by perturbation theory in VASP (35 atoms): 1,706 s on 32 vCPUs (Intel Xeon).", "LDA relaxation under constant forces in VASP, 2 runs (35 atoms): 240 to 274 s each on 32 vCPUs (Intel Xeon).", "LDA levels on a fine mesh in VASP (35 atoms): 300 s on 32 vCPUs (AMD EPYC).", "HSE06 single point in VASP (35 atoms): 890 s on 32 vCPUs (AMD EPYC).", "dielectric-dependent hybrid single point in VASP (35 atoms): 739 s on 32 vCPUs (AMD EPYC).", "a relaxation with the learned potential PET-MAD (35 atoms): 58 s on 8 vCPUs (AMD EPYC)."]}